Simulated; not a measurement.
{"formula": "Cu2CdGeTe2Se2", "space_group": "Fmm2", "property": "lattice thermal conductivity", "of": {"temperature_K": 600}, "method": {"name": "the phonons' Boltzmann equation with three-phonon, four-phonon and isotope scattering but none by electrons, and wave-like tunnelling between branches, on forces from r²SCAN+rVV10", "program": "The DFT code, phono3py 4.13 and FourPhonon 1.3, with our own scripts for the force constants", "known_error": "In our tests near 300 K, some in PBEsol, crystals that were too anharmonic for this method or had imaginary modes came out at 0.3 to 4 times the measured value."}, "notes": ["Te and Se are ordered here on sites with like surroundings, over which a real sample may mix them at random. The conductivity is the ordered model's. Scattering by disorder is left out, so the disordered alloy's may be several times lower, above all where it mixes unlike masses.", "The supercells' electrons are smeared by 0.2 eV, which weakens any anomaly that comes from the Fermi surface.", "Wavevectors q are in the reciprocal axes of the conventional cell.", "The values leave out spin–orbit coupling.", "The remaining notes are on the crystal's structure and ground state.", "r²SCAN+rVV10 puts Cu's and Ag's filled d levels too high, so such a compound's gap is typically 0.6 to 1.1 eV too narrow, and can close."], "caution": "Some of these results are doubtful; see the notes after them.", "structure": {"cell": {"a": 8.407, "b": 8.452, "c": 11.439}, "sites": [["Cu", "8b", 0.25, 0.25, 0], ["Cd", "4a", 0, 0, 0.2255], ["Ge", "4a", 0, 0, 0.732], ["Te", "8c", 0, 0.2381, 0.8752], ["Se", "8d", 0.2285, 0, 0.6016]], "relaxed_in": "r²SCAN+rVV10", "starting_structure": "a calculated one from the Open Quantum Materials Database"}, "values": {"conductivity_W_per_m_K": null}, "ground_state": {"method": "r²SCAN+rVV10", "program": "dft", "energy_above_hull_meV_per_atom": 30, "magnetic_order": "none"}, "notes_on_the_results": {"notes": ["The conductivity isn't settled, since in displacements as large as thermal motion's at 600 K the cubic forces are 31.4% of the harmonic ones, and we trust force constants of the lattice at rest only up to 30%. Its phonons' widths are on average 7.0% of their frequencies. The fitted force constants give no imaginary phonon.", "The solution itself came to 1.65 W/(m K), as a mean over directions. That and the figures below may be far off, and count as no values. In our tests, crystals that were too anharmonic mostly came out at 0.4 to 0.9 times their measured conductivities, but CuI at 4 times. The force constants were fitted to the forces in 178 randomly displaced supercells, without the long-range forces of Born charges, which need a gap.", "By direction, the solution came to 1.80 W/(m K) along a, 1.73 along b and 1.43 along c.", "In r²SCAN+rVV10 the crystal has no gap, or one of under 0.1 eV. Heat that electrons carry, which is most of a good metal's, is left out, and so is their scattering of phonons. In our test, InAs, InSb and black phosphorus, whose calculated gaps are under 0.1 eV, came within 13% of their measured conductivities. Cu, TiC and θ-TaN came within 15% of the lattice's part in published calculations that have that scattering, but W was 4 times as high. Al was about 2 to 3.5 times as high as published even without it. TiN, HfN, TaC and NbC, which were checked for their high values, were 4 to 9 times as high as published lattice parts.", "The heat capacity is 1.61 MJ/(m³ K). In displacements as large as classical thermal motion's, the cubic forces are 31% of the harmonic ones. The strongest bonds set that figure, which says little of a loosely held atom. Over all the modes, most of which carry little heat, the phonons' widths are on average 7.0% of their frequencies, and would be 4.2% without four-phonon scattering. Four-phonon collisions make 28% of the scattering of those that carry the heat.", "Half of the heat is carried by phonons below 26 cm⁻¹, and nine tenths below 73, in a spectrum that reaches 252 and whose widest gap runs from 192 to 224. Half is carried by free paths of over 44 nm, in modes that hold 0.47% of the heat capacity. Half is carried by phonons that are faster than 1.9 km/s, and half by those that live longer than 20 ps. These medians follow whichever modes still carry the heat, so more scattering can raise them.", "By frequency, in steps of 10 cm⁻¹ from zero, the shares of the heat are 5, 30, 24, 17, 6, 4, 3, 2, 2 and 2%, with 4% above 100. By branch, counted from the lowest at each wavevector, the first 6 carry 30, 31, 20, 2, 4 and 2%, and the other 18 together 12%.", "These are the 8 modes with the largest shares of the heat on this mesh of 1,620 wavevectors, each with its number of equivalent wavevectors, its frequency, speed and lifetime, and their joint share: branch 3 at q = (0, 0, 1/5), ×2, 20 cm⁻¹, 3.5 km/s, 76 ps, 3.5%; branch 3 at q = (1/9, 0, 0), ×2, 18 cm⁻¹, 4.0 km/s, 69 ps, 2.9%; branch 2 at q = (0, 1/9, 0), ×2, 10 cm⁻¹, 2.3 km/s, 210 ps, 2.8%; branch 3 at q = (1/9, 1/9, 0), ×4, 23 cm⁻¹, 3.6 km/s, 39 ps, 2.4%; branch 3 at q = (0, 1/9, 0), ×2, 18 cm⁻¹, 4.0 km/s, 56 ps, 2.4%; branch 2 at q = (1/9, 1/9, 1/5), ×8, 19 cm⁻¹, 2.1 km/s, 43 ps, 1.9%; branch 2 at q = (0, 0, 1/5), ×2, 13 cm⁻¹, 2.2 km/s, 100 ps, 1.8%; branch 2 at q = (1/9, 0, 0), ×2, 10 cm⁻¹, 2.2 km/s, 140 ps, 1.8%. The modes nearest Γ also stand for the longer waves that the mesh misses, so their shares, and those of the lowest frequencies, depend on the mesh. The four-phonon rates are sampled at random, so the lifetime and share of a mode that is scattered mostly that way can be far off.", "It would be 42% higher without four-phonon scattering, the same with one isotope of each element, and 1% lower by relaxation times, which treat every collision as resisting the flow. Tunnelling between modes gives 8% of it, or 0.13 W/(m K), which is left out of the shares of the heat above. Our own correction for the longest sound waves, which phono3py's mesh samples poorly, gives 13% of the conductivity. In grains of 100 nm, whose walls scatter every phonon, it is 1.09 W/(m K), or 66% as much. That includes 0.13 W/(m K) of tunnelling, which was calculated again with the walls' scattering added to the modes' widths. Of the heat in those grains, tunnelling aside, half is carried below 34 cm⁻¹ and nine tenths below 90, and the lowest three branches carry 69%. With tunnelling, the conductivity within such a grain is 1.24 W/(m K) along a, 1.15 along b and 0.89 along c. Tunnelling isn't calculated again for the mean values without four-phonon scattering and with one isotope of each element, but is held at 0.13 W/(m K).", "By the fitted force constants, the lowest optical mode at Γ is 41 cm⁻¹, moving the atoms mostly along b, with 30% of its kinetic energy on Cu, 27% on Cd, 23% on Te and 20% on Se; and the lowest mode of the waves that double the cell, at the zone-boundary point q = (1, 0, 0), is 34 cm⁻¹, moving the atoms mostly along a, with 62% of its kinetic energy on Te and 38% on Cu. Under 40 cm⁻¹ the fit can be off by tens of cm⁻¹, and can hide a weak instability. A mode can be low because its atoms are heavy, so these shares needn't show which atom is held most loosely.", "At 600 K its phonons are strongly damped. Heat then also shifts their frequencies, which is left out, and can change the value by a third or more.", "A separate calculation of its harmonic spectrum, by frozen waves, found no imaginary mode at its own wavevectors."]}, "run_times": {"this_property": ["Drawing of randomly displaced supercells: 1 s on 4 vCPUs (AMD EPYC).", "r²SCAN+rVV10 single point, 182 runs: from 16 s (32 atoms, 16 k-points) to 2.2 min (40 atoms, 60 k-points) on 16 vCPUs (AMD EPYC), summing to 1.7 h.", "phono3py and FourPhonon, phonon Boltzmann transport with three-phonon scattering and randomly sampled four-phonon processes, after a fit of force constants to given forces (8 atoms, 1,620 three-phonon q-points): 8.3 min on 16 vCPUs (AMD EPYC).", "Together these used 30 vCPU-hours."]}}